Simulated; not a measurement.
{"formula": "CsRb2CdCl5", "space_group": "I4/mcm", "property": "effective masses", "method": {"name": "r²SCAN+rVV10 without spin–orbit coupling or phonons, as the bare bands' conductivity masses, averaged over each edge's carriers at 300 K", "program": "The DFT code and BoltzTraP2 26.3.1", "known_error": "We have no test on bands as narrow as its holes', whose masses depend strongly on the functional, and whose real carriers often hop as small polarons, while in our tests the electrons' masses of 12 semiconductors were 8% off HSE06's."}, "notes": ["A carrier's mass is the harmonic mean over directions.", "The distance to the next band is the least at one k-point, among the states within 0.1 eV of the edge.", "Coordinates of k are in the reciprocal axes of the conventional cell.", "The remaining notes are on the crystal's structure and ground state.", "The gap of a halide in r²SCAN+rVV10 is typically 25 to 35% too narrow, by our tests."], "structure": {"cell": {"a": 8.742, "c": 14.898}, "sites": [["Cs", "4a", 0, 0, 0.25], ["Rb", "8h", 0.1569, 0.6569, 0], ["Cd", "4b", 0, 0.5, 0.25], ["Cl", "4c", 0, 0, 0], ["Cl", "16l", 0.1534, 0.6534, 0.3546]], "relaxed_in": "r²SCAN+rVV10", "starting_structure": "a calculated one from the Alexandria database"}, "values": {"electron_mass_mₑ": 0.57, "electron_masses_by_direction_mₑ": {"in the ab plane": 0.58, "along c": 0.54}, "electron_density_of_states_mass_mₑ": 0.55, "effective_density_of_conduction_states_at_300_K_per_cm3": 1e+19, "conduction_bottom_at": "Γ", "distance_to_the_next_conduction_band_eV": 0.95, "hole_mass_mₑ": 6.6, "hole_masses_by_direction_mₑ": {"in the ab plane": 15, "along c": 3.2}, "hole_density_of_states_mass_mₑ": 7.8, "effective_density_of_valence_states_at_300_K_per_cm3": 5.4e+20, "valence_top_at": "zone-boundary point k = (0, 0, 1)", "distance_to_the_next_valence_band_eV": 0.0}, "ground_state": {"method": "r²SCAN+rVV10", "program": "dft", "energy_above_hull_meV_per_atom": 28, "magnetic_order": "none"}, "run_times": {"this_property": ["r²SCAN+rVV10 single point with band energies, 5 runs (18 atoms, 16 k-points): from 11 s (bands at 18 k-points) to 1.7 min (bands at 320 k-points) on 16 vCPUs, summing to 4.0 min.", "BoltzTraP2, band interpolation and Boltzmann transport (18 atoms, 7 bands, 245 irreducible k-points): 4 s on 4 vCPUs (AMD EPYC).", "Together these used 64 vCPU-minutes."]}}